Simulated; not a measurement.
{"series": "Scattering at the faces of RuAl (CsCl type), with one adsorbed C in the cell", "what_changes": "the face", "about": "These values are gathered from the members' own records, and the series may have further members that aren't given here. A pair of members is compared in the methods that have both. The methods disagree on it if two put it in opposite orders, each by more than any stated margin, and it's otherwise too close to tell if one is within that margin. Signs are counted likewise. A percentage is null where the mean size is within the margin. Agreement between methods doesn't show that they're right.", "quantities": [{"quantity": "the defect's cross-section, in Å²", "methods_and_checks": ["Plane-wave PAW DFT in the DFT code gave the probabilities with which the face reflects each Bloch state at the Fermi level of a half-infinite crystal into each other one. Boltzmann's equation then gave what that costs a current along the face, with the crystal's own band velocities and one mean free path for all states. Nothing is fitted. Structures were relaxed in r²SCAN (with rVV10 under a sheet), in cells about 1 nm wide, but for steps and ordered layers. A learned potential first relaxed any defects and roughness, and annealed or melted any cover that was laid at random, which may have ordered. All methods share those structures. Faces and their endings were chosen by their geometry, and not by their energies. drift_lost is 0 for a face that keeps every electron's velocity along it, and 1 for a diffuse one, and it passes 1 where electrons are turned back. One minus it is the specularity that gives a thick film the same resistivity under Fuchs' boundary condition on this crystal's own Fermi surface. That isn't the one that the free-electron formula would fit, nor the share that keeps its wavevector. The added resistivity times the thickness is for one such face on a film that is much thicker than the mean free path, and doesn't depend on that path. Both are means over the current's directions in the face, unless one is named. A point defect's cross-section is the rise in drift_lost over the flat bare face's, times the area for each defect. The atoms are frozen. Left out are roughness on scales beyond the cell, any conduction by surface states or by a covering layer itself, collisions while an electron lingers at the face, and a thin film's own quantised bands. This method missed its lab check. The main method differed from 14 measured rises in resistivity of thin single-crystal films, of 6 elemental metals, by a factor of 1.8 on average (all too low), with a guessed roughness or cover and the other face diffuse. In the one magnet it was over fourfold too low. It differed from 12 measured effects of covering or roughening a face by a factor of 2.0 on average, and on differences between one metal's covers did hardly better than predicting none. Nearly all of those measurements are from one laboratory. No compound has a firm check. Earlier calculations of scattering at faces missed too. For adsorbates in eight small cells, a cutoff of 570 eV, a thicker slab and a denser self-consistent mesh each moved drift_lost by at most 1.5%, four times the summed k-points by at most 3% (but one bare face's by 7%), and a deeper and finer relaxation by at most 6%. Cells 1.5 times as wide moved it by at most 3% for four rough faces and by +13% for an oxidised one, and raised four lone adsorbates' cross-sections by 0 to 23%. A smearing of 0.2 eV can itself change a face's reflections. Quantum wave packets, in tight-binding models fitted to DFT, were run on wide unrelaxed films 4 to 10 nm thick, with a lifetime of 15 fs. Their rise over the bulk's resistivity was the following multiple of this model's for the same finite film: 1.07 to 1.4 for rough Cu(111) and Cu(100), 1.4 to 1.6 for rough Rh(111), 1.6 to 2.4 for rough Mo(100), 0.8 to 0.9 for flat Cu(111), 1.2 to 1.3 for flat Rh(111), and 1.6 to 1.9 for flat Mo(100). On flat Cu(100) they gave a rise of 2 to 4%, where this model gives under 0.5%."], "members": [{"member": "RuAl(100), ending in Al", "note": "It has one in each 142 Å². Its own record has a doubt."}, {"member": "RuAl(110)", "note": "It has one in each 101 Å².", "r²SCAN": 14.5, "PBEsol": 15.5, "LAK": 14.6}]}, {"quantity": "the rise in resistivity times thickness for one defect on each nm², in µΩ cm nm", "methods_and_checks": ["Plane-wave PAW DFT in the DFT code gave the probabilities with which the face reflects each Bloch state at the Fermi level of a half-infinite crystal into each other one. Boltzmann's equation then gave what that costs a current along the face, with the crystal's own band velocities and one mean free path for all states. Nothing is fitted. Structures were relaxed in r²SCAN (with rVV10 under a sheet), in cells about 1 nm wide, but for steps and ordered layers. A learned potential first relaxed any defects and roughness, and annealed or melted any cover that was laid at random, which may have ordered. All methods share those structures. Faces and their endings were chosen by their geometry, and not by their energies. drift_lost is 0 for a face that keeps every electron's velocity along it, and 1 for a diffuse one, and it passes 1 where electrons are turned back. One minus it is the specularity that gives a thick film the same resistivity under Fuchs' boundary condition on this crystal's own Fermi surface. That isn't the one that the free-electron formula would fit, nor the share that keeps its wavevector. The added resistivity times the thickness is for one such face on a film that is much thicker than the mean free path, and doesn't depend on that path. Both are means over the current's directions in the face, unless one is named. A point defect's cross-section is the rise in drift_lost over the flat bare face's, times the area for each defect. The atoms are frozen. Left out are roughness on scales beyond the cell, any conduction by surface states or by a covering layer itself, collisions while an electron lingers at the face, and a thin film's own quantised bands. This method missed its lab check. The main method differed from 14 measured rises in resistivity of thin single-crystal films, of 6 elemental metals, by a factor of 1.8 on average (all too low), with a guessed roughness or cover and the other face diffuse. In the one magnet it was over fourfold too low. It differed from 12 measured effects of covering or roughening a face by a factor of 2.0 on average, and on differences between one metal's covers did hardly better than predicting none. Nearly all of those measurements are from one laboratory. No compound has a firm check. Earlier calculations of scattering at faces missed too. For adsorbates in eight small cells, a cutoff of 570 eV, a thicker slab and a denser self-consistent mesh each moved drift_lost by at most 1.5%, four times the summed k-points by at most 3% (but one bare face's by 7%), and a deeper and finer relaxation by at most 6%. Cells 1.5 times as wide moved it by at most 3% for four rough faces and by +13% for an oxidised one, and raised four lone adsorbates' cross-sections by 0 to 23%. A smearing of 0.2 eV can itself change a face's reflections. Quantum wave packets, in tight-binding models fitted to DFT, were run on wide unrelaxed films 4 to 10 nm thick, with a lifetime of 15 fs. Their rise over the bulk's resistivity was the following multiple of this model's for the same finite film: 1.07 to 1.4 for rough Cu(111) and Cu(100), 1.4 to 1.6 for rough Rh(111), 1.6 to 2.4 for rough Mo(100), 0.8 to 0.9 for flat Cu(111), 1.2 to 1.3 for flat Rh(111), and 1.6 to 1.9 for flat Mo(100). On flat Cu(100) they gave a rise of 2 to 4%, where this model gives under 0.5%."], "members": [{"member": "RuAl(100), ending in Al", "note": "It has one in each 142 Å². Its own record has a doubt."}, {"member": "RuAl(110)", "note": "It has one in each 101 Å².", "r²SCAN": 1.58, "PBEsol": 1.68, "LAK": 1.6}]}]}